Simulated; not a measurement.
{"formula": "ScAlO3", "space_group": "P2_1/m", "property": "orbital make-up of the electronic states", "method": {"name": "r²SCAN, with Löwdin's projections of the states", "program": "our DFT code", "known_error": "In our tests on 61 crystals, our DFT code and VASP agreed within 0.05 eV on a centre and 1 point on a share nine times in ten, but another choice of orbitals often changes a share by 10 to 60% of itself, and typically moves a centre by 0.1 eV, or by 0.3 for an early metal's d and 0.7 for a metal's p."}, "notes": ["Our DFT code projects the states on free atoms' orbitals, made orthogonal by Löwdin's method, and our own script averages over energy, so counts and shares are approximate.", "A shell's centre is the mean energy of the middle 80% of its filled states, over all its element's atoms, and its marks are the means around their 10% and 90% points. Its count includes its share of the bonds, so a formally empty shell has one too.", "What a shell has below the lowest energy that is counted, as in the 2s bands of N, O and F, is left out, so its count can be short.", "Energies are from the valence-band top, and states are counted down to −12 eV. A shell may have gaps between its marks, so its centre is a mean and needn't be a level. Weight in a distant band can pull a mark far out, and the centre too.", "The shares of the highest filled and the lowest empty state are means over any states that are degenerate with them. Those within 0.3 eV can differ, since a flatter band nearby can outweigh that state.", "The rest of the states lies in shells that aren't named, such as most elements' outer s, or in no orbital, as between the atoms. Most metals' empty p shells aren't projected on, so their neighbours' counts and shares take in part of that weight.", "The d shell of Sc is wide enough to take in part of the neighbours' states, so its weight in the filled states can be too high.", "The remaining notes are on the crystal's structure and ground state.", "The gap in r²SCAN is typically 20 to 30% too narrow, by our tests."], "structure": {"cell": {"a": 5.157, "b": 3.236, "c": 7.434, "beta": 107.38}, "sites": [["Sc", "2e", 0.0477, 0.25, 0.3257], ["Al", "2e", 0.475, 0.25, 0.8347], ["O", "2e", 0.1943, 0.25, 0.6122], ["O", "2e", 0.6507, 0.25, 0.1063], ["O", "2e", 0.7651, 0.25, 0.7575]], "relaxed_in": "r²SCAN", "starting_structure": "a calculated one from the Alexandria database"}, "values": {"filled_shells": {"Sc 3d": {"electrons_per_atom": 1.2, "centre_eV": -2.14, "lower_mark_eV": -4.1, "upper_mark_eV": -0.6}, "Al 3p": {"electrons_per_atom": 0.7, "centre_eV": -3.26, "lower_mark_eV": -4.7, "upper_mark_eV": -1.5}, "O 2p": {"electrons_per_atom": 5.1, "centre_eV": -1.95, "lower_mark_eV": -4.4, "upper_mark_eV": -0.4}}, "shares_within_0.3_eV_of_the_valence_band_top_percent": {"O 2p": 95, "Sc 3d": 3, "the rest": 2}, "shares_within_0.3_eV_of_the_conduction_band_bottom_percent": {"Sc 3d": 86, "O 2p": 9, "Al 3p": 1, "the rest": 5}, "shares_of_the_highest_filled_state_percent": {"O 2p": 95, "Sc 3d": 4, "the rest": 1}, "shares_of_the_lowest_empty_state_percent": {"Sc 3d": 84, "O 2p": 10, "the rest": 5}}, "ground_state": {"method": "r²SCAN", "program": "our DFT code", "energy_above_hull_meV_per_atom": 31, "magnetic_order": "none"}, "notes_on_the_results": {"notes": ["The remaining notes are on the crystal's structure and ground state.", "Another structure of this formula, a measured one (COD 1544886) in space group Pnma, lies 17 meV per atom below the crystal."]}, "run_times": {"this_property": ["Our DFT code, r²SCAN single point with density of states (10 atoms, 160 k-points, 1,496-point k-mesh for the density of states): 12 s on 16 vCPUs (AMD EPYC)."]}}